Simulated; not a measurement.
{"formula": "Sr2IrNbO6", "space_group": "C2/m", "property": "Seebeck coefficient against doping and temperature", "of": {"carriers": "electrons"}, "method": {"name": "Boltzmann equation at a constant relaxation time, on r²SCAN's bands with spin–orbit coupling", "program": "The DFT code and BoltzTraP2 26.3.1", "known_error": "In our only tests with gaps over 1 eV in r²SCAN, on three oxides and TiCoSb, whose gaps reach 2.2 eV, it fell short of all 14 measured coefficients, typically by a third."}, "notes": ["BoltzTraP2 interpolated the bands from 607 k-points that symmetry leaves distinct, and misses further points near the edges by about 1 meV.", "Each mass is that of one parabolic band with as many electrons and the same conductivity or Seebeck coefficient.", "The values without an axis are for grains of all orientations side by side. In so low a symmetry the axes are the conductivity's principal ones, which are found anew at each doping and temperature.", "While one sign of carrier conducts, the coefficient depends on how the relaxation time changes with energy, and not on its length. The second set of values has scattering in proportion to the density of states, which in doped crystals missed measurements by more, nearly always falling short, and sometimes had the wrong sign.", "The highest power factor is sought among the dopings of 10¹⁷ to 10²¹ per cm³ that give the coefficient the carriers' own sign, and leave the Fermi level within 0.5 eV of the gap.", "Doping only moves the Fermi level in the static crystal's bands, which is crude at 10²¹ per cm³. Phonon drag and polarons are left out, and whether the crystal can be so doped or so heated isn't calculated.", "The remaining notes are on the crystal's structure and ground state.", "In our tests on compounds of Rh, Ir, Pd, Pt or Au with oxygen or a halogen, the gap in r²SCAN was typically 30 to 50% narrower than HSE06's, which may itself be too wide.", "With spin–orbit coupling a gap in r²SCAN is usually too narrow, so it needn't be nearer the real one than the gap without."], "values": {"net_doping_per_cm3": [1e+18, 1e+19, 1e+20, 1e+21], "seebeck_coefficient_microvolt_per_K": {"300 K": [-601, -404, -212, -54], "600 K": [-676, -478, -281, -100], "900 K": [-715, -520, -323, -134]}, "seebeck_coefficient_with_scattering_by_density_of_states_microvolt_per_K": {"300 K": [-502, -312, -161, -28], "600 K": [-625, -427, -237, -64], "900 K": [-672, -475, -279, -92]}, "seebeck_coefficient_by_axis_microvolt_per_K": {"best conducting": {"300 K": [-595, -398, -208, -47], "600 K": [-668, -470, -273, -88], "900 K": [-705, -509, -311, -120]}, "second": {"300 K": [-610, -413, -218, -63], "600 K": [-687, -489, -292, -114], "900 K": [-728, -534, -336, -148]}, "third": {"300 K": [-610, -412, -218, -63], "600 K": [-687, -489, -292, -114], "900 K": [-728, -534, -336, -148]}}, "conductivity_over_relaxation_time_1e18_per_ohm_m_s": {"300 K": [0.05, 0.5, 4.9, 42], "600 K": [0.045, 0.45, 4.4, 38], "900 K": [0.04, 0.39, 3.9, 34]}, "conductivity_over_relaxation_time_by_axis_1e18_per_ohm_m_s": {"best conducting": {"300 K": [0.089, 0.89, 8.6, 69], "600 K": [0.077, 0.77, 7.5, 61], "900 K": [0.064, 0.64, 6.3, 51]}, "second": {"300 K": [0.031, 0.31, 3.1, 29], "600 K": [0.03, 0.3, 2.9, 28], "900 K": [0.028, 0.27, 2.7, 25]}, "third": {"300 K": [0.03, 0.3, 3.0, 28], "600 K": [0.029, 0.29, 2.9, 27], "900 K": [0.027, 0.27, 2.6, 24]}}, "undoped_seebeck_coefficient_microvolt_per_K": {"900 K": -620}, "undoped_seebeck_coefficient_with_scattering_by_density_of_states_microvolt_per_K": {"900 K": -799}, "undoped_seebeck_coefficient_by_axis_microvolt_per_K": {"best conducting": {"900 K": -736}, "second": {"900 K": -510}, "third": {"900 K": -494}}, "undoped_conductivity_over_relaxation_time_1e18_per_ohm_m_s": {"900 K": 0.0039}, "undoped_conductivity_over_relaxation_time_by_axis_1e18_per_ohm_m_s": {"best conducting": {"900 K": 0.0058}, "second": {"900 K": 0.0029}, "third": {"900 K": 0.0028}}, "undoped_carriers_of_each_sign_per_cm3": {"900 K": 8.3e+16}, "fermi_level_above_the_conduction_band_bottom_eV": {"300 K": [-0.1, -0.04, 0.03, 0.17], "600 K": [-0.27, -0.15, -0.03, 0.15], "900 K": [-0.46, -0.29, -0.1, 0.12]}, "conductivity_mass_in_electron_masses": {"300 K": [0.57, 0.57, 0.57, 0.67], "600 K": [0.63, 0.63, 0.63, 0.73], "900 K": [0.72, 0.72, 0.73, 0.84]}, "seebeck_mass_in_electron_masses": {"300 K": [2.3, 2.3, 2.3, 1.8], "600 K": [2.1, 2.1, 2.0, 1.8], "900 K": [1.9, 1.9, 1.9, 1.7]}, "highest_power_factor_over_relaxation_time_1e10_W_per_m_K2_s": {"300 K": 24, "600 K": 47, "900 K": 65}, "doping_at_that_power_factor_per_cm3": {"300 K": 2e+20, "600 K": 4e+20, "900 K": 6e+20}, "seebeck_coefficient_at_that_power_factor_microvolt_per_K": {"300 K": -160, "600 K": -168, "900 K": -175}, "gap_of_these_bands_eV": 1.45}, "structure": {"cell": {"a": 9.752, "b": 5.603, "c": 5.676, "beta": 125.58}, "sites": [["Sr", "4i", 0.2512, 0, 0.7482], ["Ir", "2a", 0, 0, 0], ["Nb", "2d", 0, 0.5, 0.5], ["O", "4i", 0.2538, 0, 0.1992], ["O", "8j", 0.0286, 0.2524, 0.2833]], "relaxed_in": "r²SCAN", "starting_structure": "a calculated one, made by putting other elements into a structure from the Materials Project or the Crystallography Open Database and relaxing it with the learned potential PET-OMat"}, "ground_state": {"method": "r²SCAN", "program": "dft", "energy_above_hull_meV_per_atom": 4, "magnetic_order": "none"}, "notes_on_the_results": {"notes": ["The bands have a gap of 1.45 eV, against a gap of 1.59 eV without spin–orbit coupling.", "Within 0.3 eV of their bottom, the conduction bands have minima at Γ (one valley), at a point near k = (0.5, 0, −0.01) (2 valleys, 0.15 eV higher) and at Γ (one valley, 0.21 eV higher). Here k is in the reciprocal axes of the conventional cell. Valleys with a barrier of under 15 meV between them count as one.", "The undoped values hang on the gap, and the coefficient above all on the assumption that electrons and holes have the same relaxation time. At 900 K they hold only for a perfect crystal, since a real one's defects can outnumber so few carriers. At 300 and 600 K the gap is too wide for the sums to give them."]}, "run_times": {"this_property": ["r²SCAN+SOC single point with band energies, 3 runs (10 atoms, 4×4×4 k-mesh): from 15 s (bands at 88 k-points) to 36 s (bands at 262 k-points) on 16 vCPUs (AMD EPYC), summing to 85 s.", "BoltzTraP2, band interpolation and Boltzmann transport (10 atoms, 6 bands, 607 irreducible k-points): 9 s on 4 vCPUs (AMD EPYC).", "BoltzTraP2, band interpolation and search for valleys (10 atoms, 6 bands, 607 irreducible k-points): 6 s on 4 vCPUs (AMD EPYC).", "Together these used 24 vCPU-minutes."]}}